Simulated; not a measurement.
{"formula": "Tl2PtBr4Cl2", "space_group": "C2/m", "property": "spin–orbit splittings at the band edges", "method": {"name": "r²SCAN with spin–orbit coupling", "program": "dft", "known_error": "In our tests on 11 semiconductors with no atom heavier than tellurium, r²SCAN's split-off energies were typically 5% under the measured ones (in Carrier and Wei, arXiv:cond-mat/0403409), while its gaps are usually too narrow, and its spin splittings have had only one test against measurement (Sakano et al., arXiv:1205.3005)."}, "notes": ["The bands, and so the gap, were made self-consistent with spin–orbit coupling, with no atom moved.", "The crystal has an inversion, which with time reversal keeps every level twofold, so no band's spins are split.", "Coordinates of k are in the reciprocal axes of the conventional cell.", "The remaining notes are on the crystal's structure and ground state.", "In our tests on compounds of Rh, Ir, Pd, Pt or Au with oxygen or a halogen, the gap in r²SCAN+rVV10 was typically 30 to 50% narrower than HSE06's, which may itself be too wide."], "structure": {"cell": {"a": 12.092, "b": 7.16, "c": 7.246, "beta": 126.54}, "sites": [["Tl", "4i", 0.2493, 0, 0.7323], ["Pt", "2a", 0, 0, 0], ["Br", "8j", 0.0156, 0.2438, 0.7742], ["Cl", "4i", 0.2389, 0, 0.2655]], "relaxed_in": "r²SCAN+rVV10", "starting_structure": "a calculated one from the Alexandria database"}, "values": {"r²SCAN_gap_without_the_coupling_eV": 1.32, "r²SCAN_gap_with_the_coupling_eV": 1.23, "valence_top_at": "near k = (0.92, 0.17, 0.08)", "conduction_bottom_at": "zone-boundary point k = (0.5, 0.5, −0.5)", "valence_spin_splitting_meV": 0, "valence_spin_splitting_coefficient_α_eV_Å": 0, "conduction_spin_splitting_meV": 0, "conduction_spin_splitting_coefficient_α_eV_Å": 0}, "ground_state": {"method": "r²SCAN+rVV10", "program": "dft", "energy_above_hull_meV_per_atom": 2, "magnetic_order": "none"}, "notes_on_the_results": {"notes": ["Without the coupling, neither edge is a threefold level that lies clear of the other bands, so no split-off energy is given."]}, "run_times": {"this_property": ["r²SCAN single point, 2 runs (9 atoms): 8 s (48 k-points) and 11 s (144 k-points) on 4 vCPUs (AMD EPYC).", "r²SCAN single point with band energies, 2 runs (9 atoms, 48 k-points): 8 s (bands at 12 k-points) and 14 s (bands at 77 k-points) on 4 vCPUs (AMD EPYC).", "r²SCAN+SOC single point with band energies (9 atoms, 48 k-points, with a search for the band edges over many further k-points): 12 s on 16 vCPUs (AMD EPYC).", "Together these used 5.9 vCPU-minutes."]}}